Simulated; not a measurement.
{"material": "amorphous Ga₀.₉Ta₀.₁O₁.₆ on monolayer MoSe₂", "family": "amorphous insulators on monolayer channels", "design": {"channel": "MoSe2", "host": "Ga", "guest": "Ta", "share": 0.1, "nitrogen": 0}, "what": "one periodic stack of amorphous Ga₀.₉Ta₀.₁O₁.₆ and monolayer MoSe₂, with two interfaces", "formula": "Ga49Mo12Ta5H8O90Se24", "method": "A stack is periodic, with one perfect trigonal prismatic sheet of 12 formula units between the two faces of a film of the insulator. The film was melted and quenched alone by the learned potential PET-MAD, with every mass set to 25 u, and four hydrogens on each face, which extra anions balance (two H₂O in an oxide). Restraints kept it within 21 Å, the anions apart, and each hydrogen on an anion near its face. That potential, with D3's dispersion, laid the sheet on the film and set the stack's height. Then r²SCAN+rVV10 relaxed its atoms for up to about eight steps at Γ, and r²SCAN at one other k-point lined up the sheet and the film's middle by the potentials at their atoms. The insulator's edges are medians over 6 cells of the glass alone, which PET-MAD quenched and r²SCAN relaxed. They are from PBE0 with 1/ε∞ of exact exchange, in one snapshot of PET-MAD's zero-point and 300 K vibrations. The sheet is cut from the 2H crystal, as r²SCAN+rVV10 relaxes that. Its edges are the free sheet's in HSE06, each moved as spin–orbit coupling moves r²SCAN's. The code is our DFT code, but for the crystal, the spin–orbit shifts and the glass's ε∞, which are VASP's.", "check_against_measurements": {"summary": "This method failed its check, against 20 barriers for holes by photoemission on MoS₂ and WS₂ of one or more layers. A change of insulator was 1.31 eV off (root mean square), where 0.5 was allowed and predicting no change gives 1.28. The values were 1.0 eV off, and the worst, one each of TiO₂ and ZnO, 2.5 eV. Three changes of channel on silica were 0.95 eV off, against 0.57. Six conduction edges by internal photoemission were from 0.4 eV too low to 1.4 eV too high. These figures are from before hydrogen was tethered to the anions in the melt. The channel's gap, which the barrier for electrons subtracts, is unchecked, as are the density, the permittivity and the bonds.", "properties": {}}, "caveats": ["The barriers rest on the dipoles of the film's faces, which the potential and the assumed amount of hydrogen set, and the standard errors leave that out. The potential feels no long-range field, and nothing keeps a film unpolarised. So a stack's barriers are for the film's middle, between faces whose own can differ by 2 eV. An insulator that is grown on a sheet may meet it quite differently, and its screening of the sheet's gap isn't included.", "A stack has a gap if r²SCAN gives it over 0.3 eV at its one k-point. The others are averaged in, and the mean is unsound if they are the majority.", "By our own rule, a cell is partly crystallised if its cations' strongest Bragg peak is over half a perfect crystal's. Glassy ones have 0.15 to 0.4 of it, and some lie between.", "The hybrid's gaps of these glasses can miss those of real films by about 2 eV either way. Silica's is 9.9 eV against a measured 8.9 (Afanas'ev and Stesmans, 2000).", "The quick quench leaves defects in some films, such as molecules of water, or silicon with under four anions."], "this_stack": {"electron_barrier_ev": -0.071, "hole_barrier_ev": 3.269, "r2scan_gap_at_one_k_point_ev": 1.677}, "mean_of_all_stacks": {"electron_barrier_ev": 0.039, "hole_barrier_ev": 3.161, "percent_with_a_gap": 100.0}, "partly_crystallised": false, "strongest_bragg_peak_of_the_cations": 0.251, "closest_pair_across_without_hydrogen": {"atoms": "Se–Ga", "angstrom": 2.93}, "hydrogens_on_no_anion": 0, "oxygens_with_two_or_more_hydrogens": 0, "quench_ps": 15.0, "structure_from_learned_potential": {"lattice_angstrom": [[11.46, 0.0, 0.0], [-5.73, 9.924, 0.0], [0.0, 0.0, 24.68]], "sites_fractional": [["Mo", 0.2099, 0.6819, 0.0768], ["Se", 0.8768, 0.3495, 0.0105], ["Se", 0.8774, 0.3484, 0.1452], ["Mo", 0.3761, 0.0152, 0.0773], ["Se", 0.042, 0.6814, 0.0107], ["Se", 0.0447, 0.6825, 0.1446], ["Mo", 0.2101, 0.1811, 0.0768], ["Se", 0.8786, 0.8497, 0.0106], ["Se", 0.8776, 0.8493, 0.1449], ["Mo", 0.3781, 0.5151, 0.0754], ["Se", 0.0433, 0.1822, 0.0104], ["Se", 0.0448, 0.1821, 0.144], ["Mo", 0.5445, 0.8497, 0.0772], ["Se", 0.2085, 0.5145, 0.0096], ["Se", 0.2138, 0.5153, 0.142], ["Mo", 0.544, 0.3496, 0.0771], ["Se", 0.2094, 0.0143, 0.0098], ["Se", 0.2105, 0.0158, 0.1446], ["Mo", 0.7123, 0.6828, 0.0775], ["Se", 0.3766, 0.3474, 0.0094], ["Se", 0.3764, 0.3493, 0.1435], ["Mo", 0.8777, 0.0156, 0.0776], ["Se", 0.5473, 0.6837, 0.0098], ["Se", 0.543, 0.6817, 0.1439], ["Mo", 0.711, 0.1826, 0.0777], ["Se", 0.3773, 0.8491, 0.0105], ["Se", 0.3767, 0.8484, 0.1441], ["Mo", 0.877, 0.5157, 0.0781], ["Se", 0.544, 0.1825, 0.0105], ["Se", 0.5432, 0.1825, 0.1443], ["Mo", 0.044, 0.8489, 0.0777], ["Se", 0.7118, 0.5161, 0.0104], ["Se", 0.7096, 0.5153, 0.145], ["Mo", 0.0434, 0.3483, 0.0773], ["Se", 0.7111, 0.0166, 0.0105], ["Se", 0.7106, 0.0159, 0.1448], ["O", 0.3767, 0.5742, 0.9006], ["Ga", 0.6693, 0.1942, 0.8394], ["O", 0.1384, 0.5377, 0.2475], ["Ga", 0.0644, 0.2225, 0.6601], ["O", 0.7642, 0.7769, 0.4047], ["O", 0.3674, 0.7685, 0.8033], ["O", 0.0254, 0.9318, 0.8254], ["O", 0.2075, 0.3217, 0.5066], ["Ga", 0.9404, 0.227, 0.8628], ["O", 0.0824, 0.4612, 0.552], ["O", 0.0476, 0.6365, 0.4846], ["O", 0.0284, 0.718, 0.294], ["Ga", 0.4062, 0.8302, 0.4697], ["Ta", 0.0934, 0.1309, 0.5274], ["Ga", 0.3778, 0.3547, 0.4651], ["O", 0.306, 0.9164, 0.4916], ["Ga", 0.6749, 0.7815, 0.3394], ["Ga", 0.0806, 0.8087, 0.6672], ["O", 0.7504, 0.9418, 0.6176], ["O", 0.2502, 0.7233, 0.4148], ["O", 0.5937, 0.5845, 0.3407], ["O", 0.7689, 0.9292, 0.8024], ["O", 0.2238, 0.1678, 0.77], ["O", 0.7022, 0.2033, 0.6046], ["O", 0.2039, 0.7133, 0.9074], ["Ga", 0.3388, 0.7071, 0.874], ["Ga", 0.141, 0.1101, 0.8354], ["Ga", 0.5866, 0.6568, 0.7492], ["O", 0.936, 0.2575, 0.6347], ["O", 0.55, 0.4665, 0.893], ["O", 0.5288, 0.8388, 0.8902], ["O", 0.3774, 0.9116, 0.7048], ["O", 0.4652, 0.2729, 0.4931], ["Ga", 0.7033, 0.0921, 0.4901], ["O", 0.265, 0.6419, 0.6848], ["O", 0.7339, 0.34, 0.7979], ["Ga", 0.8478, 0.8475, 0.4701], ["Ga", 0.6597, 0.3686, 0.737], ["O", 0.2826, 0.7965, 0.2942], ["O", 0.9609, 0.7886, 0.4947], ["O", 0.4579, 0.5257, 0.7033], ["O", 0.9198, 0.6527, 0.8281], ["O", 0.2849, 0.5339, 0.6088], ["O", 0.2412, 0.4212, 0.3252], ["O", 0.1733, 0.3454, 0.7092], ["O", 0.6371, 0.4074, 0.6552], ["O", 0.8782, 0.6338, 0.3775], ["O", 0.3174, 0.6504, 0.5024], ["Ga", 0.962, 0.5864, 0.768], ["Ta", 0.3346, 0.3287, 0.7328], ["O", 0.1596, 0.2158, 0.6028], ["Ga", 0.0997, 0.0507, 0.399], ["O", 0.0034, 0.2095, 0.3728], ["O", 0.5631, 0.6678, 0.6028], ["Ga", 0.0792, 0.3839, 0.2882], ["Ga", 0.6644, 0.3136, 0.3452], ["Ga", 0.813, 0.5566, 0.643], ["O", 0.8284, 0.5174, 0.7182], ["O", 0.8996, 0.7532, 0.6546], ["O", 0.7735, 0.5885, 0.5723], ["O", 0.0096, 0.9908, 0.334], ["O", 0.9807, 0.2133, 0.2617], ["Ga", 0.5716, 0.2323, 0.6353], ["Ga", 0.9597, 0.8039, 0.3407], ["Ga", 0.6321, 0.5972, 0.5406], ["Ta", 0.8564, 0.7739, 0.8236], ["Ga", 0.4172, 0.5377, 0.3488], ["O", 0.2302, 0.0879, 0.5368], ["O", 0.5866, 0.1562, 0.4901], ["O", 0.5127, 0.1907, 0.8711], ["Ga", 0.9188, 0.5409, 0.3238], ["O", 0.7555, 0.439, 0.2934], ["Ga", 0.5426, 0.0345, 0.732], ["Ga", 0.2535, 0.7309, 0.7455], ["O", 0.7531, 0.7456, 0.8859], ["O", 0.0978, 0.5443, 0.774], ["O", 0.3563, 0.2523, 0.6698], ["Ga", 0.6977, 0.5684, 0.3963], ["Ga", 0.3649, 0.786, 0.3546], ["O", 0.4564, 0.4907, 0.5219], ["O", 0.7597, 0.7015, 0.7586], ["Ga", 0.5805, 0.8644, 0.814], ["Ga", 0.157, 0.5739, 0.4615], ["O", 0.9513, 0.5114, 0.6218], ["O", 0.9847, 0.4269, 0.3394], ["Ga", 0.9239, 0.0884, 0.3148], ["O", 0.493, 0.9113, 0.4025], ["O", 0.2885, 0.2499, 0.8739], ["O", 0.9913, 0.0305, 0.4619], ["O", 0.3604, 0.4743, 0.4186], ["O", 0.0077, 0.1126, 0.8833], ["Ga", 0.8452, 0.0579, 0.7505], ["O", 0.9583, 0.2214, 0.7856], ["Ga", 0.4065, 0.0966, 0.5137], ["O", 0.7062, 0.7777, 0.5178], ["Ga", 0.1447, 0.5851, 0.6183], ["Ga", 0.5654, 0.6288, 0.8849], ["O", 0.8083, 0.7735, 0.2924], ["O", 0.1226, 0.9786, 0.6509], ["Ga", 0.3636, 0.9006, 0.6294], ["O", 0.5489, 0.78, 0.7146], ["Ga", 0.2703, 0.4061, 0.8703], ["O", 0.5404, 0.6818, 0.8167], ["O", 0.7779, 0.1792, 0.8882], ["Ga", 0.3015, 0.4971, 0.5383], ["O", 0.5724, 0.9182, 0.5114], ["O", 0.1006, 0.3847, 0.8647], ["O", 0.5029, 0.3676, 0.7749], ["Ga", 0.6486, 0.3364, 0.4622], ["Ga", 0.1164, 0.3954, 0.7771], ["O", 0.9473, 0.0521, 0.6918], ["O", 0.4683, 0.8269, 0.6128], ["Ga", 0.9131, 0.9198, 0.6362], ["O", 0.2376, 0.2159, 0.4149], ["Ga", 0.7667, 0.101, 0.6391], ["O", 0.7054, 0.5388, 0.4729], ["O", 0.0804, 0.4037, 0.4372], ["O", 0.7821, 0.3507, 0.41], ["O", 0.5772, 0.0265, 0.8036], ["O", 0.7745, 0.1147, 0.4225], ["Ta", 0.8998, 0.3464, 0.5676], ["Ga", 0.4743, 0.3252, 0.8494], ["Ga", 0.2584, 0.1229, 0.6181], ["Ga", 0.6483, 0.0404, 0.3674], ["O", 0.4769, 0.7181, 0.3346], ["O", 0.4114, 0.0823, 0.6006], ["O", 0.2924, 0.4294, 0.7952], ["Ga", 0.1789, 0.3408, 0.3952], ["O", 0.5791, 0.3736, 0.3948], ["O", 0.9623, 0.992, 0.5677], ["O", 0.6036, 0.1412, 0.3277], ["Ta", 0.4393, 0.6626, 0.6568], ["Ga", 0.8752, 0.5988, 0.5096], ["Ga", 0.621, 0.8393, 0.5667], ["O", 0.1105, 0.8944, 0.3981], ["O", 0.8108, 0.4042, 0.5201], ["Ga", 0.124, 0.8149, 0.4608], ["O", 0.8661, 0.1876, 0.5283], ["O", 0.7142, 0.0711, 0.71], ["O", 0.5548, 0.1902, 0.7085], ["O", 0.184, 0.7712, 0.6158], ["O", 0.7376, 0.9668, 0.3268], ["Ga", 0.9125, 0.3022, 0.401], ["O", 0.1013, 0.7505, 0.7335], ["H", 0.262, 0.7175, 0.2723], ["H", 0.7645, 0.6805, 0.2804], ["H", 0.1291, 0.7555, 0.2953], ["H", 0.0672, 0.5366, 0.2264], ["H", 0.1308, 0.6945, 0.883], ["H", 0.5577, 0.9188, 0.9118], ["H", 0.9356, 0.0201, 0.8861], ["H", 0.5086, 0.1833, 0.9104]]}, "structure_after_r2scan": {"lattice_angstrom": [[11.46, 0.0, 0.0], [-5.73, 9.924, 0.0], [0.0, 0.0, 24.68]], "sites_fractional": [["Mo", 0.2366, 0.6218, 0.074], ["Se", 0.905, 0.2898, 0.0074], ["Se", 0.9038, 0.2917, 0.1423], ["Mo", 0.403, 0.9569, 0.0748], ["Se", 0.0691, 0.6223, 0.0069], ["Se", 0.0691, 0.6244, 0.1396], ["Mo", 0.238, 0.1239, 0.0752], ["Se", 0.9058, 0.7928, 0.0061], ["Se", 0.9035, 0.7893, 0.1415], ["Mo", 0.4039, 0.4567, 0.0729], ["Se", 0.0715, 0.1234, 0.0084], ["Se", 0.0707, 0.1229, 0.143], ["Mo", 0.5711, 0.7925, 0.0746], ["Se", 0.2336, 0.4523, 0.0069], ["Se", 0.2397, 0.4568, 0.1415], ["Mo", 0.5711, 0.2914, 0.0739], ["Se", 0.2382, 0.9592, 0.0071], ["Se", 0.2365, 0.9566, 0.1422], ["Mo", 0.7387, 0.6244, 0.0729], ["Se", 0.4034, 0.2886, 0.0066], ["Se", 0.4054, 0.2924, 0.1415], ["Mo", 0.9039, 0.9568, 0.0749], ["Se", 0.5715, 0.6277, 0.0066], ["Se", 0.5714, 0.6237, 0.1404], ["Mo", 0.7378, 0.1244, 0.0748], ["Se", 0.403, 0.7903, 0.0081], ["Se", 0.4024, 0.7892, 0.142], ["Mo", 0.9019, 0.456, 0.0738], ["Se", 0.5703, 0.123, 0.0072], ["Se", 0.5704, 0.1247, 0.1418], ["Mo", 0.0706, 0.7918, 0.0736], ["Se", 0.7371, 0.4565, 0.0056], ["Se", 0.737, 0.4582, 0.1413], ["Mo", 0.0703, 0.2895, 0.0755], ["Se", 0.7385, 0.959, 0.0073], ["Se", 0.7376, 0.958, 0.1424], ["O", 0.3715, 0.5974, 0.9007], ["Ga", 0.6545, 0.2034, 0.8413], ["O", 0.154, 0.5423, 0.2456], ["Ga", 0.0587, 0.2392, 0.6598], ["O", 0.7542, 0.7853, 0.4059], ["O", 0.3627, 0.7799, 0.8039], ["O", 0.0185, 0.9503, 0.8264], ["O", 0.2018, 0.3362, 0.5082], ["Ga", 0.9318, 0.2473, 0.8638], ["O", 0.0751, 0.4745, 0.5526], ["O", 0.0401, 0.6478, 0.4859], ["O", 0.0202, 0.723, 0.2939], ["Ga", 0.3991, 0.8413, 0.4709], ["Ta", 0.0877, 0.1438, 0.5262], ["Ga", 0.3738, 0.3685, 0.4672], ["O", 0.2994, 0.9284, 0.4924], ["Ga", 0.667, 0.7895, 0.3402], ["Ga", 0.0747, 0.8243, 0.6675], ["O", 0.7453, 0.9578, 0.6181], ["O", 0.2411, 0.7335, 0.416], ["O", 0.5865, 0.5928, 0.3415], ["O", 0.7632, 0.9405, 0.8003], ["O", 0.2144, 0.1833, 0.7708], ["O", 0.6941, 0.2191, 0.6059], ["O", 0.2274, 0.7803, 0.9073], ["Ga", 0.3427, 0.7373, 0.8776], ["Ga", 0.1325, 0.1279, 0.8368], ["Ga", 0.5811, 0.6637, 0.7499], ["O", 0.9284, 0.2723, 0.6349], ["O", 0.5413, 0.4832, 0.8934], ["O", 0.5357, 0.8572, 0.8873], ["O", 0.3712, 0.9279, 0.706], ["O", 0.4604, 0.2882, 0.4976], ["Ga", 0.6951, 0.1036, 0.4902], ["O", 0.2593, 0.6587, 0.6862], ["O", 0.7158, 0.3521, 0.8015], ["Ga", 0.8395, 0.8584, 0.4708], ["Ga", 0.6518, 0.3844, 0.7388], ["O", 0.2732, 0.7996, 0.2954], ["O", 0.9539, 0.801, 0.4956], ["O", 0.4509, 0.54, 0.7026], ["O", 0.9119, 0.6741, 0.828], ["O", 0.2793, 0.5518, 0.6101], ["O", 0.2354, 0.4247, 0.3268], ["O", 0.1652, 0.3618, 0.7094], ["O", 0.6299, 0.4245, 0.6561], ["O", 0.8716, 0.6439, 0.378], ["O", 0.3101, 0.6622, 0.5031], ["Ga", 0.956, 0.6078, 0.7692], ["Ta", 0.3249, 0.3431, 0.7337], ["O", 0.1523, 0.2309, 0.6022], ["Ga", 0.0923, 0.0591, 0.3998], ["O", 0.996, 0.2182, 0.3733], ["O", 0.5557, 0.6834, 0.6043], ["Ga", 0.0773, 0.3908, 0.2872], ["Ga", 0.6532, 0.3217, 0.3479], ["Ga", 0.8066, 0.5715, 0.6446], ["O", 0.8233, 0.5276, 0.7191], ["O", 0.8938, 0.7682, 0.655], ["O", 0.7671, 0.6026, 0.5736], ["O", 0.0029, 0.9989, 0.3349], ["O", 0.9792, 0.2192, 0.2617], ["Ga", 0.5639, 0.2494, 0.6363], ["Ga", 0.955, 0.8125, 0.3403], ["Ga", 0.6258, 0.6118, 0.5425], ["Ta", 0.8472, 0.7953, 0.8232], ["Ga", 0.4098, 0.5451, 0.3493], ["O", 0.2224, 0.0989, 0.5363], ["O", 0.5773, 0.1663, 0.4895], ["O", 0.4954, 0.1995, 0.87], ["Ga", 0.9083, 0.5468, 0.324], ["O", 0.742, 0.4469, 0.2961], ["Ga", 0.5365, 0.0515, 0.7328], ["Ga", 0.2459, 0.7453, 0.7476], ["O", 0.75, 0.7661, 0.8869], ["O", 0.0902, 0.5623, 0.7741], ["O", 0.3469, 0.2669, 0.6702], ["Ga", 0.6917, 0.5802, 0.3974], ["Ga", 0.357, 0.7938, 0.3562], ["O", 0.4506, 0.5062, 0.5233], ["O", 0.7567, 0.7164, 0.7567], ["Ga", 0.5709, 0.8707, 0.8087], ["Ga", 0.1487, 0.5841, 0.4627], ["O", 0.9451, 0.5271, 0.6218], ["O", 0.9756, 0.4323, 0.3366], ["Ga", 0.9175, 0.0959, 0.3151], ["O", 0.4858, 0.9194, 0.4037], ["O", 0.2803, 0.2703, 0.8738], ["O", 0.982, 0.0404, 0.462], ["O", 0.3539, 0.4839, 0.4198], ["O", 0.9995, 0.1339, 0.8838], ["Ga", 0.8406, 0.0752, 0.7509], ["O", 0.9491, 0.2387, 0.7862], ["Ga", 0.3994, 0.1091, 0.5147], ["O", 0.7003, 0.7917, 0.5194], ["Ga", 0.138, 0.6003, 0.6193], ["Ga", 0.5621, 0.649, 0.8884], ["O", 0.8022, 0.7839, 0.2935], ["O", 0.1152, 0.9935, 0.6507], ["Ga", 0.3574, 0.917, 0.6309], ["O", 0.541, 0.7934, 0.7187], ["Ga", 0.2659, 0.4291, 0.8708], ["O", 0.5386, 0.6911, 0.8172], ["O", 0.7669, 0.1911, 0.8886], ["Ga", 0.295, 0.5104, 0.5401], ["O", 0.5647, 0.9302, 0.5124], ["O", 0.0941, 0.4039, 0.8635], ["O", 0.4941, 0.3853, 0.7753], ["Ga", 0.6433, 0.3498, 0.4646], ["Ga", 0.109, 0.4131, 0.7782], ["O", 0.9423, 0.0695, 0.692], ["O", 0.4644, 0.8452, 0.6152], ["Ga", 0.9092, 0.937, 0.6367], ["O", 0.2268, 0.2232, 0.42], ["Ga", 0.7589, 0.116, 0.6397], ["O", 0.6995, 0.5527, 0.4741], ["O", 0.0726, 0.4152, 0.4368], ["O", 0.7762, 0.3625, 0.4109], ["O", 0.5711, 0.038, 0.8035], ["O", 0.7676, 0.1258, 0.4229], ["Ta", 0.8923, 0.3599, 0.5682], ["Ga", 0.4664, 0.3416, 0.8505], ["Ga", 0.2507, 0.1387, 0.6182], ["Ga", 0.6409, 0.0482, 0.3683], ["O", 0.4688, 0.726, 0.3367], ["O", 0.4042, 0.0976, 0.6014], ["O", 0.2855, 0.4471, 0.7949], ["Ga", 0.1715, 0.3492, 0.3968], ["O", 0.5703, 0.3837, 0.398], ["O", 0.9571, 0.0079, 0.5678], ["O", 0.5924, 0.1492, 0.3308], ["Ta", 0.4328, 0.6794, 0.6593], ["Ga", 0.8684, 0.612, 0.5111], ["Ga", 0.6145, 0.8533, 0.5681], ["O", 0.1042, 0.9035, 0.399], ["O", 0.8005, 0.4162, 0.521], ["Ga", 0.1172, 0.8257, 0.462], ["O", 0.8563, 0.2012, 0.5288], ["O", 0.7078, 0.0866, 0.7106], ["O", 0.5491, 0.2071, 0.7093], ["O", 0.1786, 0.7863, 0.6167], ["O", 0.7309, 0.9754, 0.3281], ["Ga", 0.9056, 0.3125, 0.4], ["O", 0.0963, 0.7692, 0.7342], ["H", 0.2613, 0.7245, 0.2726], ["H", 0.76, 0.6943, 0.2779], ["H", 0.1208, 0.7583, 0.2949], ["H", 0.0911, 0.5537, 0.2234], ["H", 0.1496, 0.7569, 0.8849], ["H", 0.577, 0.94, 0.9079], ["H", 0.9285, 0.0421, 0.8905], ["H", 0.4684, 0.1684, 0.9068]]}, "definitions": "The barrier for holes is the channel's valence edge less the insulator's, and that for electrons is the insulator's conduction edge less the channel's. By our own rule, the glass's valence edge passes over one filled level for every 20 anions, which in oxides usually puts it 0.2 to 0.7 eV under the highest, and with nitrogen can put it further. Its conduction edge passes over up to as many empty levels that are spread over fewer than ten atoms.", "run_times": ["r²SCAN and HSE06 on the channel in our DFT code, 2 runs (3 to 12 atoms): 10 to 58 s each on 16 vCPUs (AMD EPYC).", "melt, quench and vibrations of the glass with PET-MAD, 6 runs (120 atoms): 2,611 to 5,065 s each on 4 vCPUs (AMD EPYC).", "r²SCAN relaxation of the glass in our DFT code, 6 runs (120 atoms): 136 to 478 s each on 16 vCPUs (AMD EPYC, Intel Xeon).", "levels of the glass in our DFT code, once with HSE06 and twice with dielectric-dependent PBE0, 6 runs (120 atoms): 366 to 683 s each on 16 vCPUs (AMD EPYC).", "melt and quench of the film with PET-MAD, 16 runs (152 atoms): 1,790 to 2,991 s each on 4 vCPUs (AMD EPYC).", "relaxation of the sheet on the film with PET-MAD and D3, 16 runs (188 atoms): 511 to 848 s each on 4 vCPUs (AMD EPYC).", "r²SCAN+rVV10 relaxation of the stack in our DFT code, 16 runs (188 atoms): 92 to 250 s each on 16 vCPUs (AMD EPYC, Intel Xeon)."]}